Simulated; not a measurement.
{"formula": "Hf5Ir6Zn", "space_group": "Immm", "property": "Bader charges", "method": {"name": "r²SCAN, with Bader's analysis of the density", "program": "our DFT code", "known_error": "In our tests on over 100 crystals, our DFT code's and VASP's mean charges of an element differed by 0.01 e in the median, and by about 0.3 e at most, in perchlorates, where our DFT code's match a calculation with all the electrons."}, "notes": ["Sites are numbered by element in the order of the structure's list, and are given only where an element's atoms differ by 0.05 e or more.", "A Bader charge is not an oxidation state: in a salt it's usually smaller, and in an alloy it also counts how the atoms share the space.", "Our own script averages the atoms' charges, and gives any maximum of the density on a bond between two like atoms of a non-metal or metalloid to those atoms.", "Electrons between the atoms, as in an electride, count as an atom's unless the density has a maximum there.", "The values leave out spin–orbit coupling."], "structure": {"cell": {"a": 4.312, "b": 7.192, "c": 12.977}, "sites": [["Hf", "2a", 0, 0, 0], ["Hf", "4i", 0, 0, 0.3465], ["Hf", "4j", 0.5, 0, 0.1712], ["Ir", "4h", 0, 0.2595, 0.5], ["Ir", "8l", 0, 0.2479, 0.1675], ["Zn", "2d", 0.5, 0, 0.5]], "relaxed_in": "r²SCAN", "starting_structure": "a calculated one from the Alexandria database"}, "values": {"mean_charges_e": {"Hf": 1.8, "Ir": -1.56, "Zn": 0.34}, "charges_of_unlike_sites_e": {"Hf1": 1.75, "Hf2": 1.83, "Hf3": 1.8, "Ir1": -1.52, "Ir2": -1.58}, "mean_basin_volumes_Å3": {"Hf": 12.0, "Ir": 21.5, "Zn": 12.1}}, "ground_state": {"method": "r²SCAN", "program": "our DFT code", "energy_above_hull_meV_per_atom": 50, "magnetic_order": "none"}, "run_times": {"this_property": ["Our DFT code, r²SCAN single point with Bader charges (12 atoms, 480 k-points): 19 s on 16 vCPUs (AMD EPYC)."]}}